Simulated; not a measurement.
{"series": "Ions by the loss of PF3 from M(CO)(PF3), in the gas", "what_changes": "the central atom, M", "about": "These values are gathered from the members' own records, and the series may have further members that aren't given here. A pair of members is compared in the methods that have both. The methods disagree on it if two put it in opposite orders, each by more than any stated margin, and it's otherwise too close to tell if one is within that margin. Signs are counted likewise. A percentage is null where the mean size is within the margin. Agreement between methods doesn't show that they're right.", "quantities": [{"quantity": "the threshold at 0 K of dissociative attachment, with the electron on what is lost, in eV", "methods_and_checks": ["A threshold is the least energy that an electron has to bring for the parts at rest, with no barrier or resonance calculated, and a negative one means that the step gives out energy. Single points in PySCF, in a triple-zeta basis with diffuse functions (quadruple zeta for CCSD(T)), on ωB97X-D3(BJ) structures, with a shared spin–orbit shift and, unless the value is vertical, zero-point energy. A member may never have been made. Each ion has the lowest form that any start reached. Other isomers weren't searched for, and may lie lower. Thresholds of attachment aren't checked against measurements."], "members": [{"member": "e⁻ + Mo(CO)(PF3) → Mo(CO) + PF3⁻", "note": "The singlet of Mo(CO)(PF3) lies too close to its triplet to be sure of its spin.", "ωB97M-V": 1.82, "PBE0-D3(BJ)": 1.77, "r²SCAN-D4": 1.8, "B2GP-PLYP-D3(BJ)": 2.29, "CCSD(T)": 2.04}, {"member": "e⁻ + Ru(CO)(PF3) → Ru(CO) + PF3⁻", "note": "ωB97M-V is 0.47 eV from CCSD(T) for this value, so the main value is unsure. The triplet of Ru(CO)(PF3) lies too close to its singlet to be sure of its spin.", "ωB97M-V": 1.87, "PBE0-D3(BJ)": 1.88, "r²SCAN-D4": 2.01, "B2GP-PLYP-D3(BJ)": 2.34, "CCSD(T)": 2.34}, {"member": "e⁻ + Rh(CO)(PF3) → Rh(CO) + PF3⁻", "ωB97M-V": 1.69, "PBE0-D3(BJ)": 1.82, "r²SCAN-D4": 2.0, "B2GP-PLYP-D3(BJ)": 1.98, "CCSD(T)": 2.02}, {"member": "e⁻ + Ir(CO)(PF3) → Ir(CO) + PF3⁻", "ωB97M-V": 2.2, "PBE0-D3(BJ)": 2.12, "r²SCAN-D4": 2.12, "B2GP-PLYP-D3(BJ)": 2.27, "CCSD(T)": 2.27}, {"member": "e⁻ + Ni(CO)(PF3) → Ni(CO) + PF3⁻", "ωB97M-V": 1.89, "PBE0-D3(BJ)": 1.86, "r²SCAN-D4": 2.08, "B2GP-PLYP-D3(BJ)": 2.11, "CCSD(T)": 2.06}], "agreement": {"margin": 0.05, "all methods": {"on_each_member's_sign": {"agree": 5, "disagree": 0}, "on_each_pair's_order": {"agree": 1, "disagree": 4, "too_close_to_tell": 5}}, "PBE0-D3(BJ) against ωB97M-V": {"on_each_member's_sign": {"agree": 5, "disagree": 0}, "on_each_pair's_order": {"agree": 6, "disagree": 0, "too_close_to_tell": 4}, "mean_difference": -0.004, "mean_absolute_difference_as_percent_of_the_mean_size": 3.2, "mean_absolute_difference_in_changes_between_members_as_percent_of_their_mean_size": 44.0}, "r²SCAN-D4 against ωB97M-V": {"on_each_member's_sign": {"agree": 5, "disagree": 0}, "on_each_pair's_order": {"agree": 5, "disagree": 1, "too_close_to_tell": 4}, "mean_difference": 0.108, "mean_absolute_difference_as_percent_of_the_mean_size": 7.8, "mean_absolute_difference_in_changes_between_members_as_percent_of_their_mean_size": 90.8}, "B2GP-PLYP-D3(BJ) against ωB97M-V": {"on_each_member's_sign": {"agree": 5, "disagree": 0}, "on_each_pair's_order": {"agree": 5, "disagree": 2, "too_close_to_tell": 3}, "mean_difference": 0.304, "mean_absolute_difference_as_percent_of_the_mean_size": 16.1, "mean_absolute_difference_in_changes_between_members_as_percent_of_their_mean_size": 96.3}, "CCSD(T) against ωB97M-V": {"on_each_member's_sign": {"agree": 5, "disagree": 0}, "on_each_pair's_order": {"agree": 4, "disagree": 1, "too_close_to_tell": 5}, "mean_difference": 0.252, "mean_absolute_difference_as_percent_of_the_mean_size": 13.3, "mean_absolute_difference_in_changes_between_members_as_percent_of_their_mean_size": 88.1}}}, {"quantity": "the threshold at 0 K of dissociative ionisation, in eV", "methods_and_checks": ["A threshold is the least energy that an electron has to bring for the parts at rest, with no barrier or resonance calculated, and a negative one means that the step gives out energy. Single points in PySCF, in a triple-zeta basis with diffuse functions (quadruple zeta for CCSD(T)), on ωB97X-D3(BJ) structures, with a shared spin–orbit shift and, unless the value is vertical, zero-point energy. A member may never have been made. Each ion has the lowest form that any start reached. Other isomers weren't searched for, and may lie lower. The check that follows covers only the members that are marked as within it. On 16 measured thresholds of dissociative ionisation (of halomethanes, three hydrides and three carbonyls), ωB97M-V is off by a mean of 0.25 eV (2.1%), which passes the limit of 3% that was set beforehand, as do its trends."], "members": [{"member": "e⁻ + Mo(CO)(PF3) → Mo(CO)⁺ + PF3 + 2 e⁻", "note": "CCSD(T) is unsure, since its triples move it by 0.76 eV for this value. The singlet of Mo(CO)(PF3) lies too close to its triplet to be sure of its spin.", "ωB97M-V": 7.58, "PBE0-D3(BJ)": 8.03, "r²SCAN-D4": 8.27, "B2GP-PLYP-D3(BJ)": 8.17, "CCSD(T)": 7.88}, {"member": "e⁻ + Ru(CO)(PF3) → Ru(CO)⁺ + PF3 + 2 e⁻", "note": "ωB97M-V is 0.52 eV from CCSD(T) for this value, so the main value is unsure. CCSD(T) is unsure, since its triples move it by 0.81 eV for this value. Its own record has more doubts.", "ωB97M-V": 8.9, "PBE0-D3(BJ)": 9.26, "r²SCAN-D4": 9.63, "B2GP-PLYP-D3(BJ)": 9.69, "CCSD(T)": 9.42}, {"member": "e⁻ + Rh(CO)(PF3) → Rh(CO)⁺ + PF3 + 2 e⁻", "note": "ωB97M-V is 0.42 eV from CCSD(T) for this value, so the main value is unsure. CCSD(T) is unsure, since its triples move it by 0.66 eV for this value.", "ωB97M-V": 9.01, "PBE0-D3(BJ)": 9.41, "r²SCAN-D4": 9.78, "B2GP-PLYP-D3(BJ)": 9.61, "CCSD(T)": 9.44}, {"member": "e⁻ + Ir(CO)(PF3) → Ir(CO)⁺ + PF3 + 2 e⁻", "ωB97M-V": 10.25, "PBE0-D3(BJ)": 10.48, "r²SCAN-D4": 10.68, "B2GP-PLYP-D3(BJ)": 10.68, "CCSD(T)": 10.51}, {"member": "e⁻ + Ni(CO)(PF3) → Ni(CO)⁺ + PF3 + 2 e⁻", "note": "ωB97M-V is 0.78 eV from CCSD(T) for this value, so the main value is unsure. CCSD(T) is unsure, since its triples move it by 1.28 eV for this value.", "ωB97M-V": 8.64, "PBE0-D3(BJ)": 8.97, "r²SCAN-D4": 9.95, "B2GP-PLYP-D3(BJ)": 10.43, "CCSD(T)": 9.42}], "agreement": {"margin": 0.05, "all methods": {"on_each_member's_sign": {"agree": 5, "disagree": 0}, "on_each_pair's_order": {"agree": 7, "disagree": 3}}, "PBE0-D3(BJ) against ωB97M-V": {"on_each_member's_sign": {"agree": 5, "disagree": 0}, "on_each_pair's_order": {"agree": 10, "disagree": 0}, "mean_difference": 0.354, "mean_absolute_difference_as_percent_of_the_mean_size": 4.0, "mean_absolute_difference_in_changes_between_members_as_percent_of_their_mean_size": 8.9}, "r²SCAN-D4 against ωB97M-V": {"on_each_member's_sign": {"agree": 5, "disagree": 0}, "on_each_pair's_order": {"agree": 8, "disagree": 2}, "mean_difference": 0.786, "mean_absolute_difference_as_percent_of_the_mean_size": 8.9, "mean_absolute_difference_in_changes_between_members_as_percent_of_their_mean_size": 32.2}, "B2GP-PLYP-D3(BJ) against ωB97M-V": {"on_each_member's_sign": {"agree": 5, "disagree": 0}, "on_each_pair's_order": {"agree": 7, "disagree": 3}, "mean_difference": 0.84, "mean_absolute_difference_as_percent_of_the_mean_size": 9.5, "mean_absolute_difference_in_changes_between_members_as_percent_of_their_mean_size": 51.1}, "CCSD(T) against ωB97M-V": {"on_each_member's_sign": {"agree": 5, "disagree": 0}, "on_each_pair's_order": {"agree": 7, "disagree": 0, "too_close_to_tell": 3}, "mean_difference": 0.458, "mean_absolute_difference_as_percent_of_the_mean_size": 5.2, "mean_absolute_difference_in_changes_between_members_as_percent_of_their_mean_size": 22.1}}}, {"quantity": "the threshold at 0 K of dissociative attachment, with the electron on what remains, in eV", "methods_and_checks": ["A threshold is the least energy that an electron has to bring for the parts at rest, with no barrier or resonance calculated, and a negative one means that the step gives out energy. Single points in PySCF, in a triple-zeta basis with diffuse functions (quadruple zeta for CCSD(T)), on ωB97X-D3(BJ) structures, with a shared spin–orbit shift and, unless the value is vertical, zero-point energy. A member may never have been made. Each ion has the lowest form that any start reached. Other isomers weren't searched for, and may lie lower. Thresholds of attachment aren't checked against measurements."], "members": [{"member": "e⁻ + Mo(CO)(PF3) → Mo(CO)⁻ + PF3", "note": "The methods disagree on the spin of Mo(CO)⁻: the doublet is lower in B2GP-PLYP-D3(BJ), by up to 0.11 eV. The relaxed Mo(CO)⁻ is taken as the quartet in every method. The singlet of Mo(CO)(PF3) lies too close to its triplet to be sure of its spin. Its own record has more doubts.", "ωB97M-V": 0.58, "PBE0-D3(BJ)": 0.82, "r²SCAN-D4": 0.88, "B2GP-PLYP-D3(BJ)": 1.17, "CCSD(T)": 0.57}, {"member": "e⁻ + Ru(CO)(PF3) → Ru(CO)⁻ + PF3", "note": "The triplet of Ru(CO)(PF3) lies too close to its singlet to be sure of its spin. In the reference determinant of CCSD(T), Ru(CO)⁻ is a mixture of spins (⟨S²⟩ is 1.14, against 0.75 for a pure doublet), which makes CCSD(T) and B2GP-PLYP-D3(BJ) less sure.", "ωB97M-V": 0.59, "PBE0-D3(BJ)": 0.64, "r²SCAN-D4": 0.64, "B2GP-PLYP-D3(BJ)": 0.93, "CCSD(T)": 0.56}, {"member": "e⁻ + Rh(CO)(PF3) → Rh(CO)⁻ + PF3", "note": "ωB97M-V is 0.37 eV from CCSD(T) for this value, so the main value is unsure.", "ωB97M-V": 0.48, "PBE0-D3(BJ)": 0.44, "r²SCAN-D4": 0.42, "B2GP-PLYP-D3(BJ)": 0.05, "CCSD(T)": 0.11}, {"member": "e⁻ + Ir(CO)(PF3) → Ir(CO)⁻ + PF3", "note": "ωB97M-V is 0.55 eV from CCSD(T) for this value, so the main value is unsure. The spin–orbit shift, which is only rough for a transition metal's ions, is 0.34 eV for this value.", "ωB97M-V": 0.94, "PBE0-D3(BJ)": 0.73, "r²SCAN-D4": 0.67, "B2GP-PLYP-D3(BJ)": 0.45, "CCSD(T)": 0.39}, {"member": "e⁻ + Ni(CO)(PF3) → Ni(CO)⁻ + PF3", "ωB97M-V": 1.15, "PBE0-D3(BJ)": 1.03, "r²SCAN-D4": 1.06, "B2GP-PLYP-D3(BJ)": 1.08, "CCSD(T)": 0.93}], "agreement": {"margin": 0.05, "all methods": {"on_each_member's_sign": {"agree": 4, "disagree": 0, "too_close_to_tell": 1}, "on_each_pair's_order": {"agree": 6, "disagree": 3, "too_close_to_tell": 1}}, "PBE0-D3(BJ) against ωB97M-V": {"on_each_member's_sign": {"agree": 5, "disagree": 0}, "on_each_pair's_order": {"agree": 8, "disagree": 1, "too_close_to_tell": 1}, "mean_difference": -0.016, "mean_absolute_difference_as_percent_of_the_mean_size": 17.6, "mean_absolute_difference_in_changes_between_members_as_percent_of_their_mean_size": 62.9}, "r²SCAN-D4 against ωB97M-V": {"on_each_member's_sign": {"agree": 5, "disagree": 0}, "on_each_pair's_order": {"agree": 7, "disagree": 1, "too_close_to_tell": 2}, "mean_difference": -0.014, "mean_absolute_difference_as_percent_of_the_mean_size": 20.6, "mean_absolute_difference_in_changes_between_members_as_percent_of_their_mean_size": 75.3}, "B2GP-PLYP-D3(BJ) against ωB97M-V": {"on_each_member's_sign": {"agree": 4, "disagree": 0, "too_close_to_tell": 1}, "on_each_pair's_order": {"agree": 6, "disagree": 3, "too_close_to_tell": 1}, "mean_difference": -0.012, "mean_absolute_difference_as_percent_of_the_mean_size": 51.3, "mean_absolute_difference_in_changes_between_members_as_percent_of_their_mean_size": 172.4}, "CCSD(T) against ωB97M-V": {"on_each_member's_sign": {"agree": 5, "disagree": 0}, "on_each_pair's_order": {"agree": 7, "disagree": 2, "too_close_to_tell": 1}, "mean_difference": -0.236, "mean_absolute_difference_as_percent_of_the_mean_size": 31.6, "mean_absolute_difference_in_changes_between_members_as_percent_of_their_mean_size": 83.5}}}]}